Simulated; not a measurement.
{"molecule": "MoClBr4", "what": "The cross section and rate for the ionisation of tetrabromochloromolybdenum by electrons, with its polarisability, in the gas", "formula": "Br4ClMo", "about": "Each species is calculated as one molecule in vacuum, in its lowest form found. Molecules are chosen to fill series, and some have never been made.", "series": ["The ions of MClBr4, in the gas", "The ions of MoCl₅₋ₙBrₙ, in the gas", "The ions of MoClBrₙ, in the gas"], "method": {"structure": "The lowest form found of the neutral, a doublet, from starts that the learned potential OrbMol-v2 proposed. It was relaxed in ωB97X-D3(BJ), in PySCF.", "cross_section": "The binary-encounter-Bethe (BEB) model of Kim and Rudd (Phys. Rev. A 50, 3954), a formula with no fitted constant, on the binding and kinetic energies of Hartree–Fock orbitals from PySCF 2.15.1. Those are in def2-TZVP. The level with the largest share (78%) of the orbital that ωB97X-D3(BJ)'s ion lacks is moved to ωB97M-V's vertical ionisation energy, as is any that lies above that, and the others keep Hartree–Fock's energies, which are often too deep. The rates depend strongly on those levels, so they're rougher than the peak. It's the total over all the ions that a collision gives, but leaves out excitation followed by autoionisation. Orbitals of like energies are listed together. Atoms beyond Ne have that basis uncontracted, and SBKJC core potentials, after Huo and Kim (Chem. Phys. Lett. 319, 576). Ionisation from those cores is left out.", "on_G₀W₀'s_levels": "The same sum, on ωB97X-D3(BJ)'s orbitals in that basis, with their binding energies from PySCF's G₀W₀ (density-fitted, by analytic continuation), and with no level moved. Each estimates a band of the photoelectron spectrum, without spin–orbit coupling, though beyond about 20 eV a real band often breaks up into satellites. Levels that DFT puts deeper than 40 eV only keep DFT's energies, and are marked so. A level's make-up is Löwdin's, in the free atoms' orbitals. Each spin has levels of its own, which only roughly stand for the ion's multiplets.", "dipole_and_polarisability": "ωB97M-V without its VV10 term, in PySCF, with all electrons in x2c-TZVPPall and diffuse functions. The polarisability is the electronic part alone, from the dipole in small static fields."}, "checks_against_measurements": ["On 1 measured peak cross section of a transition metal's compound, BEB on Hartree–Fock's levels is off by 0.30 Å² (2.0%), but that is too few to judge. BEB on G₀W₀'s levels is off by 9.7%.", "The rates, and the cross sections away from the peak, aren't checked.", "On 23 measured first photoelectron bands of transition metals' compounds (mostly closed shells), G₀W₀ is off by a mean of 0.25 eV (2.6%) and at most 0.7 eV, which passes the limit of 5% that was set beforehand. Their deeper levels aren't checked.", "On 16 measured polarisabilities (of hydrides, halides, three metallocenes and OsO4), ωB97M-V is off by a mean of 0.31 Å³ (3.6%), which passes the limit of 6% that was set beforehand, as do its trends. It had no case like this one, so this counts as unchecked."], "doubts": ["Some of these results are doubtful; see the notes after them."], "vertical_ionisation_energy_eV": {"ωB97M-V": 9.27, "PBE0-D3(BJ)": 8.9, "r²SCAN-D4": 8.56, "B2GP-PLYP-D3(BJ)": 8.47, "CCSD(T)": 8.84}, "Hartree–Fock_orbitals_[binding_eV,kinetic_eV,electrons]": [[10.4, 21.4, 2], [10.8, 19.9, 1], [11.3, 20.2, 3], [11.4, 22.0, 2], [11.7, 34.3, 1, "moved to the ionisation energy"], [11.9, 19.3, 4], [12.8, 16.7, 1], [13.1, 16.8, 1], [13.7, 21.5, 4], [14.1, 16.6, 1], [14.6, 27.1, 1], [14.8, 20.2, 2], [14.8, 30.1, 1], [15.4, 24.3, 4], [16.5, 30.2, 2], [16.9, 41.9, 1], [28.1, 14.7, 6], [28.9, 13.1, 2], [31.2, 16.5, 2], [53.8, 50.8, 2], [55.1, 50.6, 1], [56.9, 50.5, 3], [86.2, 33.4, 1], [88.3, 33.1, 1]], "BEB_cross_section_Å²": {"10 eV": 0.0549, "12 eV": 0.763, "15 eV": 3.67, "20 eV": 9.39, "30 eV": 16.3, "50 eV": 21.3, "70 eV": 21.9, "100 eV": 20.8, "200 eV": 15.9, "500 eV": 9.09, "1000 eV": 5.44}, "its_peak": {"eV": 66, "Å²": 22.0}, "BEB_rate_coefficient_for_Maxwellian_electrons_m³_per_s": {"kT = 2 eV": {"value": 5.5e-16, "with_the_methods'_highest_and_lowest_ionisation_energies": [5.5e-16, 6.2e-16]}, "kT = 3 eV": {"value": 4.8e-15, "with_the_methods'_highest_and_lowest_ionisation_energies": [4.8e-15, 5.1e-15]}, "kT = 5 eV": {"value": 3.2e-14, "with_the_methods'_highest_and_lowest_ionisation_energies": [3.2e-14, 3.3e-14]}, "kT = 10 eV": {"value": 1.6e-13, "with_the_methods'_highest_and_lowest_ionisation_energies": [1.6e-13, 1.7e-13]}}, "on_G₀W₀'s_levels": {"G₀W₀_levels_[binding_eV,kinetic_eV,electrons,make-up]": [[9.2, 43.3, 1, "55% Br 4p, 45% Mo 4d"], [9.4, 21.6, 1, "100% Br 4p"], [9.6, 21.7, 1, "100% Br 4p"], [10.3, 20.5, 4, "97% Br 4p"], [10.5, 21.5, 2, "94% Br 4p"], [11.0, 19.8, 4, "88% Br 4p"], [11.9, 17.2, 2, "90% Br 4p"], [12.4, 21.9, 4, "73% Br 4p"], [12.8, 18.2, 1, "77% Br 4p, 22% Mo 4d"], [13.2, 29.6, 2, "55% Br 4p, 39% Mo 4d"], [13.4, 20.6, 2, "78% Br 4p"], [13.5, 29.7, 1, "54% Mo 4d, 45% Br 4p"], [13.9, 25.4, 4, "60% Cl 3p, 27% Mo 4d"], [14.9, 31.0, 2, "72% Cl 3p, 22% Mo 4d"], [23.9, 14.9, 6, "94% Br 4s"], [24.5, 13.3, 2, "82% Br 4s"], [26.1, 16.5, 2, "88% Cl 3s"], [48.3, 50.5, 2, "98% Mo 4p", "DFT's"], [49.5, 50.3, 4, "98% Mo 4p", "DFT's"], [76.4, 33.4, 2, "98% Mo 4s", "DFT's"]], "BEB_cross_section_Å²": {"10 eV": 0.135, "12 eV": 1.68, "15 eV": 5.88, "20 eV": 12.5, "30 eV": 20.3, "50 eV": 25.4, "70 eV": 25.8, "100 eV": 24.2, "200 eV": 18.2, "500 eV": 10.3, "1000 eV": 6.12}, "its_peak": {"eV": 62, "Å²": 25.9}, "BEB_rate_coefficient_for_Maxwellian_electrons_m³_per_s": {"kT = 2 eV": 9.3e-16, "kT = 3 eV": 7.4e-15, "kT = 5 eV": 4.5e-14, "kT = 10 eV": 2.1e-13}, "agreement": "Its first level, at 9.23 eV, is 1% below ωB97M-V's vertical ionisation energy without its spin–orbit shift. Its peak is 18% above that on Hartree–Fock's levels, and its rate at kT = 3 eV is 52% above theirs."}, "in_ωB97M-V": {"dipole_moment_D": 1.54, "mean_polarisability_Å³": 22.8}, "atoms_in_ωB97X-D3(BJ)_Å": "Mo 0.000 0.000 0.000; Cl -1.665 0.007 -1.383; Br -0.658 -1.374 1.863; Br -0.300 1.838 1.521; Br 1.429 -1.842 -0.585; Br 1.714 1.370 -0.986", "notes_on_the_results": {"doubts": ["ωB97M-V is 0.43 eV from CCSD(T) for the vertical ionisation energy, so the main value is unsure."]}, "run_times": ["ωB97X-D3(BJ) relaxations of a neutral species, with its vibrations, and its single points in four functionals and with spin–orbit coupling, and its ions at that structure, its Hartree–Fock orbitals and its dipole in small fields, in PySCF (6 atoms): 5,801 s on 8 vCPUs (AMD EPYC).", "ωB97X-D3(BJ) single points of a neutral and its cation, with the neutral's Hartree–Fock orbitals and G0W0 levels, in PySCF (6 atoms): 487 s on 8 vCPUs (Intel Xeon)."]}